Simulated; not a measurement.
{"material": "A free film of α (corundum, R-3c) Ga2O3 with (0001) faces, 4 layers of cations thick, at its crystal's own lattice, bare", "series": ["A free film of α (corundum, R-3c) Ga2O3 with (0001) faces, at its crystal's own lattice, bare. What changes is the thickness.", "A free film of a compound in the phase α (corundum, R-3c) with (0001) faces, 4 layers of cations thick, at its crystal's own lattice, bare. What changes is the compound."], "method": "Plane-wave PAW DFT in VASP 6.6.1, with static nuclei and a 600 eV cutoff, on a neutral periodic film of Ga8O12 with 14 Å of vacuum and a dipole correction. It was cut from the crystal's r²SCAN+rVV10 structure (indexed on a cell of 4.991, 4.991 and 13.437 Å at 90.0°, 90.0° and 120.0°), with a face of 4.991 × 4.991 Å at 60.0°. Energies are on a 2×4 k-mesh that is shifted off Γ. Levels are on a 4×4 one with Γ, which can miss a band's edge, and so are HSE06's energies, as differences from r²SCAN+rVV10's. One-shot HSE06 is HSE06's energy and levels on r²SCAN+rVV10's orbitals, without self-consistency. There is no vibrational energy, substrate or electrode. The learned potential PET-MAD, with an electrostatic term of ours, relaxed 289 arrangements of a face on 2 cuts of the crystal, with the inside held, and then 15 whole films. With its steps, r²SCAN+rVV10 relaxed 1 structure. No larger cell was searched, and no other phase unless the film fell into it. Every atom was free, with no symmetry. The other functionals' values are single points on that structure and on its crystal's. By our own marks, a film keeps its phase if at most a twentieth of its middle layers' bonds break, as few are new, and as vectors they lie within 0.35 Å of the crystal's on average. A bond that moves by over 1.2 Å counts as broken.", "known_errors": ["r²SCAN+rVV10's bare surface energies, as means over Wulff shapes, against 17 measured on oxides, nearly all by calorimetry on powders: 28% off on average (our mark is 25%), and 7 are too large in size; the changes between them are 79% off (mark 50%), and 37 of 49 go the right way. This missed our marks. The measurements disagree too: monoclinic ZrO2 has 3.45 J/m² by its heat of solution (Radha et al., 2009), and 1.93 by that of adsorbing water (Drazin and Castro, 2015).", "r²SCAN+rVV10's shifts of the outer atoms, against 18 from diffraction on TiO2, Al2O3, MgO and ZnO: 64% off on average (our mark is 40%), and 12 are too large in size; 16 of 18 have the right sign. This missed our marks.", "The crystals' ionisation energies in HSE06, one-shot or self-consistent, against 9 from photoemission on oxides and GaN: 7% off on average (our mark is 10%), and 3 are too large in size; the changes between them are 71% off (mark 50%), and 24 of 27 go the right way. This missed our marks.", "A search with twice the effort, from another seed, found a lower form, by over 0.02 J/m², in 0 of 40 bare films that keep their phase. The largest gain was 0.00 J/m², or 0% of their mean surface energy.", "The records give the forms so found, but a film with no such start may have missed as much.", "In PBEsol, Quantum ESPRESSO's energies for each area differ from VASP's by 1.1% on average, in 82 of our bare films.", "On average over the 11 of our bare Ga2O3 films that had both, one-shot HSE06 differs from self-consistent HSE06 by 0.3% in the energy for each area, +0.09 eV (+1.2%) in the ionisation energy and +0.02 eV (+0.5%) in the gap."], "thickness_at_the_crystal's_density_nm": 0.9, "r²SCAN+rVV10_phase": "Of the 24 bonds that its middle has as cut, it has broken 0, and it has made 0 new. As vectors they lie 0.09 Å from the crystal's. The coordination there is 5.9. So it keeps its phase.", "energies": {"about": "The film's energy over that of its crystal, for the area of its two faces, so it's their mean.", "surface_energy_J_per_m2": {"r²SCAN+rVV10": 1.5, "r²SCAN": 1.264, "PBEsol": 1.111, "LDA": 1.296, "one-shot HSE06": 1.068, "HSE06": 1.067, "spread_as_percent_of_the_main_value": 29}, "the_compound's_usual_phase": "β (C2/m)", "the_film's_energy_over_that_phase's_crystal_meV_per_cation": {"r²SCAN+rVV10": 503.6, "r²SCAN": 453.9, "PBEsol": 398.6, "LDA": 430.0, "one-shot HSE06": 432.0, "HSE06": 432.3}, "its_own_crystal's_part_of_that_meV_per_cation": {"r²SCAN+rVV10": -1.3, "r²SCAN": 28.6, "PBEsol": 24.7, "LDA": -6.1, "one-shot HSE06": 72.4, "HSE06": 73.3}}, "r²SCAN+rVV10_stress": {"about": "The film's stress beyond its crystal's, as the mean of its two faces. It's positive where a face would shrink, and x is along the cell's first axis.", "surface_stress_N_per_m": {"xx": -2.97, "yy": -2.97, "xy": 0.0}}, "levels_eV": {"the_top's_vacuum_over_the_bottom's": {"r²SCAN+rVV10": 0.0, "r²SCAN": 0.0, "PBEsol": 0.0, "LDA": 0.0, "HSE06": 0.0}, "about_the_edges": "Against the vacuum beside each face. The film's own edges are its last filled and first empty levels, wherever in the film they lie. The crystal's edges are those of the bulk, placed by the mean potential at the middle layers' cations, so they leave out surface states and confinement.", "the_film's_own_edges": {"r²SCAN+rVV10": {"top": {"ionisation_energy": 7.15, "electron_affinity": 3.57}, "bottom": {"ionisation_energy": 7.15, "electron_affinity": 3.57}, "gap": 3.58}, "one-shot HSE06": {"top": {"ionisation_energy": 7.96, "electron_affinity": 3.27}, "bottom": {"ionisation_energy": 7.97, "electron_affinity": 3.27}, "gap": 4.69}, "HSE06": {"top": {"ionisation_energy": 7.86, "electron_affinity": 3.16}, "bottom": {"ionisation_energy": 7.86, "electron_affinity": 3.16}, "gap": 4.7}}, "the_crystal's_edges": {"r²SCAN+rVV10": {"top": {"ionisation_energy": 7.11, "electron_affinity": 3.59}, "bottom": {"ionisation_energy": 7.11, "electron_affinity": 3.59}, "gap": 3.51}, "one-shot HSE06": {"top": {"ionisation_energy": 7.89, "electron_affinity": 3.29}, "bottom": {"ionisation_energy": 7.9, "electron_affinity": 3.29}, "gap": 4.6}, "HSE06": {"top": {"ionisation_energy": 7.79, "electron_affinity": 3.15}, "bottom": {"ionisation_energy": 7.79, "electron_affinity": 3.15}, "gap": 4.64}}}, "r²SCAN+rVV10_structure": {"about": "Coordinations are Hoppe's effective ones, with their weighted bond lengths. An anion's charge is Bader's, with its hydrogens'. A face's anions are those down to 1.2 Å under its outer layer of cations. As cut, each layer has cations at more than one height, and the spacings are between the layers' mean heights, not between single planes.", "space_group_within_0.05_A": "P-3", "its_cut_leaves_two_like_faces": true, "the_crystal": {"coordination": 5.7, "bond_A": 1.984, "bader_charge_e": 1.98, "anions": ["6 O on 4 cations at 2.00 Å, -1.32 e"]}, "layers_of_cations_from_the_top": {"coordination": [4.3, 5.9, 5.9, 4.3], "bond_A": [1.89, 1.993, 1.993, 1.889], "bader_charge_e": [1.91, 1.97, 1.97, 1.91]}, "spacings_between_them_A": [2.363], "their_changes_from_the_crystal's_percent": [-19.7, 5.5, -19.7], "each_face's_anions_and_any_foreign_ones_inside": {"top": ["3 O on 3 cations at 1.89 Å, -1.26 e"], "bottom": ["3 O on 3 cations at 1.89 Å, -1.26 e"]}, "cell_A": [[4.991, 0.0, 0.0], [2.495, 4.322, 0.0], [0.0, 0.0, 20.9]], "fractional_positions": {"Ga": "0.6669 0.6668 0.6653; 0.0003 0.0001 0.6198; 0.3336 0.3335 0.6017; 0.6670 0.6668 0.5113; 0.0004 0.0002 0.4886; 0.3339 0.3336 0.3983; 0.6673 0.6669 0.3801; 0.0006 0.0003 0.3347", "O": "0.0305 0.3189 0.6616; 0.3190 0.6512 0.6616; 0.6513 0.0304 0.6616; 0.6911 0.3110 0.5545; 0.3112 0.9985 0.5545; 0.9987 0.6909 0.5545; 0.6688 0.9761 0.4454; 0.3562 0.6686 0.4454; 0.9763 0.3560 0.4454; 0.0163 0.6367 0.3383; 0.3485 0.0160 0.3383; 0.6370 0.3482 0.3383"}}, "run_times": ["a crystal's r²SCAN+rVV10 relaxation in VASP, with steps from PET-MAD, 2 runs (10 atoms): 616 to 629 s each on 16 vCPUs (AMD EPYC).", "a search of the faces with the learned potential PET-MAD, 3 runs (20 atoms): 69 to 128 s each on 16 vCPUs (AMD EPYC, Intel Xeon).", "a film's r²SCAN+rVV10 relaxation in VASP, with steps from PET-MAD (20 atoms): 378 s on 16 vCPUs (Intel Xeon).", "relaxations with the learned potential PET-MAD (20 atoms): 37 s on 8 vCPUs (AMD EPYC).", "a film's single points in VASP, in r²SCAN+rVV10, r²SCAN, PBEsol and the LDA, with Bader's charges by critic2 (20 atoms): 363 s on 16 vCPUs (AMD EPYC).", "a film's one-shot HSE06 single point in VASP, after one in r²SCAN+rVV10 (20 atoms): 284 s on 16 vCPUs (Intel Xeon).", "a film's HSE06 single point in VASP, after one in r²SCAN+rVV10 (20 atoms): 3,151 s on 32 vCPUs (AMD EPYC).", "a crystal's single points in VASP, in r²SCAN+rVV10, r²SCAN, PBEsol and the LDA, with Bader's charges by critic2 (10 atoms): 404 s on 8 vCPUs (AMD EPYC).", "a crystal's one-shot HSE06 single point in VASP, after one in r²SCAN+rVV10, 3 runs (10 atoms): 357 to 464 s each on 16 vCPUs (AMD EPYC, Intel Xeon).", "a crystal's HSE06 single point in VASP, after one in r²SCAN+rVV10, 3 runs (10 atoms): 5,170 to 6,189 s each on 32 vCPUs (AMD EPYC).", "a crystal's single points in VASP, in r²SCAN+rVV10, r²SCAN, PBEsol and the LDA, with Bader's charges by critic2, 2 runs (10 atoms): 281 to 400 s each on 16 vCPUs (AMD EPYC, Intel Xeon)."]}